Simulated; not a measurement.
{"formula": "MnCu4", "space_group": "I4/m", "property": "Bader charges", "method": {"name": "r²SCAN, with Bader's analysis of the density", "program": "our DFT code", "known_error": "In our tests on over 100 crystals, our DFT code's and VASP's mean charges of an element differed by 0.01 e in the median, and by about 0.3 e at most, in perchlorates, where our DFT code's match a calculation with all the electrons."}, "notes": ["A Bader charge is not an oxidation state: in a salt it's usually smaller, and in an alloy it also counts how the atoms share the space.", "Our own script averages the atoms' charges, and gives any maximum of the density on a bond between two like atoms of a non-metal or metalloid to those atoms.", "Electrons between the atoms, as in an electride, count as an atom's unless the density has a maximum there.", "The remaining notes are on the crystal's structure and ground state.", "r²SCAN can give a metal moments that are too large, or that the real one lacks, and can choose the wrong order."], "values": {"mean_charges_e": {"Mn": 0.68, "Cu": -0.17}, "mean_basin_volumes_Å3": {"Mn": 11.1, "Cu": 12.3}}, "structure": {"cell": {"a": 5.789, "c": 3.593}, "sites": [["Mn", "2a", 0, 0, 0], ["Cu", "8h", 0.1973, 0.4013, 0]], "relaxed_in": "r²SCAN", "starting_structure": "a calculated one from the Alexandria database"}, "ground_state": {"method": "r²SCAN", "program": "our DFT code", "energy_above_hull_meV_per_atom": 0, "magnetic_order": "ferromagnetic"}, "run_times": {"this_property": ["Our DFT code, r²SCAN single point with Bader charges (5 atoms, 1,440 k-points, spin-polarised): 64 s on 4 vCPUs (AMD EPYC)."]}}